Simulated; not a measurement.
{"formula": "HfNb3Mo2", "space_group": "P4/mmm", "property": "orbital make-up of the electronic states", "method": {"name": "r²SCAN, with Löwdin's projections of the states", "program": "our DFT code", "known_error": "In our tests on 61 crystals, our DFT code and VASP agreed within 0.05 eV on a centre and 1 point on a share nine times in ten, but another choice of orbitals often changes a share by 10 to 60% of itself, and typically moves a centre by 0.1 eV, or by 0.3 for an early metal's d and 0.7 for a metal's p."}, "notes": ["Our DFT code projects the states on free atoms' orbitals, made orthogonal by Löwdin's method, and our own script averages over energy, so counts and shares are approximate.", "A shell's centre is the mean energy of the middle 80% of its filled states, over all its element's atoms, and its marks are the means around their 10% and 90% points. Its count includes its share of the bonds, so a formally empty shell has one too.", "Energies are from the Fermi level, and states are counted down to −17 eV. A shell may have gaps between its marks, so its centre is a mean and needn't be a level. Weight in a distant band can pull a mark far out, and the centre too.", "Densities of states are of both spins, and are converged to about 5%, except beside narrow peaks and in dips. Those at the Fermi level are averaged over about 0.1 eV, so beside a steep edge they take in its tail.", "The rest of the states lies in shells that aren't named, such as most elements' outer s, or in no orbital, as between the atoms. Most metals' empty p shells aren't projected on, so their neighbours' counts and shares take in part of that weight.", "These states are calculated without spin–orbit coupling, which would split Hf 5d."], "values": {"filled_shells": {"Hf 5d": {"electrons_per_atom": 3.0, "centre_eV": -1.52, "lower_mark_eV": -3.4, "upper_mark_eV": -0.3}, "Nb 4d": {"electrons_per_atom": 4.2, "centre_eV": -1.92, "lower_mark_eV": -3.6, "upper_mark_eV": -0.4}, "Mo 4d": {"electrons_per_atom": 5.3, "centre_eV": -1.98, "lower_mark_eV": -3.6, "upper_mark_eV": -0.5}}, "states_at_the_fermi_level_per_eV_per_atom": 1.07, "mean_states_per_eV_per_atom_in_ranges_from_the_fermi_level": {"−1.5 to 0 eV": 1.29, "−0.3 to 0 eV": 1.12, "0 to 0.3 eV": 0.88, "0 to 1.5 eV": 0.6}, "shares_at_the_fermi_level_percent": {"Nb 4d": 43, "Mo 4d": 26, "Hf 5d": 16, "the rest": 15}, "states_at_the_fermi_level_per_eV_per_atom_of_its_element": {"Hf 5d": 1.03, "Nb 4d": 0.92, "Mo 4d": 0.84}}, "structure": {"cell": {"a": 3.248, "c": 10.091}, "sites": [["Hf", "1a", 0, 0, 0], ["Nb", "1d", 0.5, 0.5, 0.5], ["Nb", "2h", 0.5, 0.5, 0.1898], ["Mo", "2g", 0, 0, 0.338]], "relaxed_in": "r²SCAN", "starting_structure": "a calculated one from the Alexandria database"}, "ground_state": {"method": "r²SCAN", "program": "our DFT code", "energy_above_hull_meV_per_atom": 42, "magnetic_order": "none"}, "notes_on_the_results": {"notes": ["Within 1.5 eV of the Fermi level the density of states, per eV and atom and averaged over about 0.1 eV, is highest (1.44) at −0.70 eV. It stays above half of that from −2.28 to +0.23 eV, which reaches beyond those 1.5 eV. Within 1.5 eV of the Fermi level it is lowest (0.44) at +0.65 eV."]}, "run_times": {"this_property": ["Our DFT code, r²SCAN single point with density of states (6 atoms, 484 k-points, 2,800-point k-mesh for the density of states): 38 s on 4 vCPUs (AMD EPYC)."]}}